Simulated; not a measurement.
{"material": "amorphous SiO₂/largely crystalline HfO₂ with an oxide layer of 75% Sn and 25% Y", "family": "dipole layers between amorphous silica and largely crystalline hafnia", "design": {"dopant": "Sn", "codopant": "Y", "share": 25}, "added_cations_1e14_per_cm2": {"Sn": 5.44, "Y": 1.81}, "method": "Learned potentials made this structure. NEP89 quenched the two films, and PET-MAD relaxed them, and then, with every mass set to 25 u, melted the middle of the stack at 5000 K, held it at 3200 K for 4.5 ps, cooled it to 1400 K in 9 ps and then to 100 K, and relaxed it. r²SCAN at 500 eV (PAW, Γ point, dipole correction) then relaxed it for up to 12 steps, towards 0.12 eV/Å. Atoms tagged 0 stayed where the potentials put them, and those tagged 2 moved as one body. The undoped stacks' and crystalline oxides' values were calculated beforehand in the DFT code, with the same PAW files. A threshold shift is the vacuum step of a blank, which is the same stack with a layer of HfO₂, less this stack's.", "check_against_measurements": "This method missed its check: for six elements, differences between mean shifts were 0.32 V off, where 0.25 was allowed and predicting no change gives 0.44. That supports a large change's direction, and not its size. The other quantities are unchecked. No measured shift was compared for Sn. Measured with Y alone, in other stacks: −0.14 V for 0.1 nm of its oxide, and −0.22 V for 0.7 nm (Zheng et al., IEEE Transactions on Electron Devices, 2022).", "limits": "There is no silicon channel, gate metal or fixed charge, and the layer was put at the interface by hand. The potentials have no explicit long-range electrostatics. PET-MAD's energies favour large dipoles more than r²SCAN's do, so it probably exaggerates differences between layers. The slab's free faces can set its gap. The melt's height is fixed by an assumed volume for each oxide, which the added thickness mostly repeats.", "note": "This is one small glass. Its step scatters from glass to glass by 0.6 to 1.2 V, depending on the layer, so only the mean of many is a prediction. A state's shares are as the DFT code divides it among the atoms, and another division would give other shares.", "zero_of_the_shifts": "The blank only adds HfO₂ to HfO₂, which should shift nothing, yet its vacuum step lies 0.26 ± 0.05 V from that of the stack with no layer, for an unknown cause. So the zero of these shifts is unsure by about that much, and those from the blank were mostly more negative than the measured ones. This layer's mean shift is negative from the blank and positive from the stack with no layer, so the calculation doesn't show which way it moves a threshold.", "threshold_shift_of_all_cells_V": {"mean": -0.056, "standard_error": 0.067, "cells": 123, "mean_from_the_stack_with_no_layer": 0.187}, "r2SCAN": {"vacuum_step_hafnia_less_silica_eV": -1.466, "slab_gap_eV": 2.994, "highest_filled_state_shares": {"O": 0.96, "Si": 0.0, "Hf": 0.03, "Y": 0.01, "Sn": 0.01}, "lowest_empty_state_shares": {"O": 0.6, "Si": 0.02, "Hf": 0.05, "Y": 0.0, "Sn": 0.33}, "threshold_shift_V": 0.189, "largest_force_left_eV_per_angstrom": 0.092, "dopants": {"Sn": {"effective_coordination_number": 4.93, "oxygen_bond_angstrom": 2.01, "share_of_its_oxygens_on_Si": 0.41, "share_of_its_oxygens_on_Hf": 0.59}, "Y": {"effective_coordination_number": 5.74, "oxygen_bond_angstrom": 2.275, "share_of_its_oxygens_on_Si": 0.08, "share_of_its_oxygens_on_Hf": 0.92}}, "Si_O_Si_bridges": 43, "oxygens_on_one_Si": 10, "O_O_bonds": 0}, "structure_from_the_learned_potentials": {"cell_angstrom": [10.5, 10.5, 29.0], "elements": "O O O O O O Si O Si Si Si O O O O O Si Si Si O O O O O O Si Si Si O O O Si O O O O Si O O O O Si O O O O Si Si O O Si Si O O Si O O O O O Si Si Si Si O O O Si O O O Si O O Hf O O Hf Hf Hf O O O Hf O O O O Hf O O O Hf O O Hf O O O O Hf O Hf O O Hf O O O O O O Hf Hf Hf O Hf Hf O O O Hf Hf O Hf O O O Hf O Hf O O O O O O O O Hf Hf O O Hf O O O Y Sn O Y O O O O Sn Sn Sn O O O O Sn Sn O O O", "tags": "01000110010010111010110110011101111010000110111101110000110000011010101022221112112112212212212122211122122221112211111112221112121121212122221111111111111111111111111", "positions_angstrom": [[2.609, 7.785, 8.109], [8.703, 4.571, 13.953], [5.663, 5.964, 8.326], [4.306, 8.141, 6.161], [8.296, 1.01, 5.998], [8.497, 7.485, 14.57], [8.031, 10.371, 10.692], [8.242, 5.737, 7.321], [5.286, 4.387, 8.26], [0.289, 6.078, 10.96], [10.488, 8.053, 6.275], [6.395, 3.799, 7.251], [4.678, 2.554, 11.892], [2.153, 3.563, 5.541], [6.021, 3.642, 9.621], [1.274, 9.815, 9.285], [4.612, 3.351, 13.303], [8.825, 5.439, 5.835], [1.28, 8.207, 8.936], [3.838, 4.085, 7.598], [4.704, 0.762, 10.097], [9.297, 2.149, 16.555], [0.274, 1.742, 5.831], [7.402, 1.418, 10.725], [4.464, 3.946, 16.064], [6.728, 1.001, 6.328], [0.624, 3.317, 6.075], [5.186, 10.0, 14.032], [7.553, 6.99, 9.699], [9.619, 0.082, 10.525], [6.477, 1.127, 7.956], [5.778, 0.168, 9.058], [0.965, 5.667, 12.364], [7.027, 9.786, 9.574], [7.769, 3.74, 11.677], [6.797, 8.0, 7.345], [10.407, 3.444, 9.122], [1.538, 8.068, 5.757], [9.853, 0.628, 8.025], [2.889, 5.972, 6.086], [6.051, 10.086, 5.904], [6.902, 7.27, 14.068], [0.652, 2.072, 9.674], [4.785, 4.361, 5.181], [5.335, 0.007, 12.518], [2.83, 0.635, 12.136], [4.33, 0.986, 11.645], [0.181, 0.526, 9.404], [9.567, 6.902, 5.537], [0.253, 4.758, 10.008], [7.932, 7.409, 11.243], [7.604, 3.569, 13.295], [9.976, 4.324, 5.505], [4.895, 9.647, 8.226], [7.15, 6.618, 8.138], [6.222, 2.207, 5.344], [5.95, 8.589, 14.28], [1.134, 7.273, 10.243], [7.487, 4.775, 5.072], [0.604, 3.731, 7.629], [3.409, 4.463, 6.064], [5.507, 8.925, 6.907], [6.265, 3.812, 5.63], [7.442, 3.018, 10.256], [6.972, 6.866, 12.479], [0.049, 7.833, 7.927], [3.544, 4.56, 13.245], [2.859, 7.511, 6.526], [9.373, 6.698, 11.414], [9.984, 9.557, 5.926], [8.028, 9.01, 11.624], [9.77, 0.587, 6.418], [8.899, 3.57, 21.914], [1.906, 8.821, 21.921], [7.15, 10.235, 22.399], [3.65, 1.175, 23.928], [8.812, 3.906, 19.06], [0.629, 1.079, 17.015], [2.216, 5.846, 19.559], [5.401, 2.322, 23.502], [8.875, 5.334, 16.887], [0.325, 7.634, 19.515], [3.655, 8.866, 23.879], [6.525, 0.548, 18.645], [5.457, 7.459, 18.024], [1.903, 6.099, 22.111], [7.152, 6.426, 23.924], [3.309, 5.61, 17.834], [7.151, 4.984, 22.398], [1.902, 3.571, 21.917], [2.375, 1.711, 16.152], [5.404, 3.568, 21.915], [3.651, 10.234, 22.403], [0.311, 4.998, 20.327], [8.901, 8.819, 21.918], [9.657, 5.91, 18.951], [0.153, 6.425, 23.926], [5.4, 0.847, 22.114], [7.152, 1.176, 23.924], [6.614, 2.177, 16.887], [2.023, 6.558, 16.507], [0.827, 5.69, 17.919], [8.9, 2.322, 23.499], [3.653, 3.617, 23.873], [6.889, 9.501, 19.95], [1.904, 7.57, 23.504], [1.902, 0.849, 22.113], [0.151, 1.177, 23.926], [3.653, 6.424, 23.924], [4.022, 2.168, 14.301], [2.313, 8.276, 17.556], [6.279, 4.604, 17.906], [0.152, 10.236, 22.402], [3.652, 4.984, 22.398], [6.275, 7.44, 19.783], [8.592, 10.148, 14.411], [5.429, 3.879, 19.658], [5.082, 5.708, 16.6], [8.609, 1.017, 19.204], [5.747, 0.509, 15.18], [4.776, 0.325, 17.682], [5.402, 7.571, 23.5], [1.902, 2.322, 23.502], [0.151, 8.867, 23.877], [1.922, 8.988, 19.594], [3.412, 10.387, 20.313], [7.532, 10.148, 17.178], [8.902, 0.846, 22.111], [2.541, 1.583, 19.656], [5.4, 8.819, 21.915], [4.376, 2.052, 16.435], [3.664, 4.721, 20.339], [5.402, 6.096, 22.109], [0.704, 2.314, 19.016], [7.149, 8.868, 23.874], [1.987, 0.256, 18.307], [7.152, 3.619, 23.876], [8.142, 7.295, 19.091], [0.149, 3.618, 23.873], [0.151, 4.986, 22.399], [8.902, 7.571, 23.502], [8.902, 6.098, 22.112], [0.331, 10.283, 20.333], [9.531, 2.397, 20.106], [1.007, 5.086, 15.155], [3.184, 7.482, 19.984], [6.378, 6.2, 15.148], [4.212, 8.938, 16.728], [7.709, 0.961, 15.563], [8.765, 3.238, 9.265], [9.143, 9.295, 19.28], [0.292, 7.428, 15.64], [10.156, 9.811, 17.294], [6.054, 3.961, 13.646], [0.846, 10.489, 15.142], [9.84, 9.116, 15.413], [9.597, 5.844, 15.092], [1.644, 4.236, 13.47], [3.88, 2.619, 18.644], [3.631, 9.858, 14.593], [6.701, 5.425, 20.294], [3.764, 6.996, 15.66], [7.964, 3.589, 17.293], [2.3, 0.935, 14.068], [1.052, 2.415, 13.562], [7.818, 2.131, 13.946], [6.443, 2.244, 19.734]]}, "structure_after_r2SCAN": {"cell_angstrom": [10.5, 10.5, 29.0], "elements": "O O O O O O Si O Si Si Si O O O O O Si Si Si O O O O O O Si Si Si O O O Si O O O O Si O O O O Si O O O O Si Si O O Si Si O O Si O O O O O Si Si Si Si O O O Si O O O Si O O Hf O O Hf Hf Hf O O O Hf O O O O Hf O O O Hf O O Hf O O O O Hf O Hf O O Hf O O O O O O Hf Hf Hf O Hf Hf O O O Hf Hf O Hf O O O Hf O Hf O O O O O O O O Hf Hf O O Hf O O O Y Sn O Y O O O O Sn Sn Sn O O O O Sn Sn O O O", "tags": "01000110010010111010110110011101111010000110111101110000110000011010101022221112112112212212212122211122122221112211111112221112121121212122221111111111111111111111111", "positions_angstrom": [[2.609, 7.785, 8.109], [8.834, 4.839, 13.791], [5.663, 5.964, 8.326], [4.306, 8.141, 6.161], [8.296, 1.01, 5.998], [8.689, 7.706, 14.452], [8.056, 10.452, 10.694], [8.242, 5.737, 7.321], [5.286, 4.387, 8.26], [0.302, 6.123, 10.934], [10.488, 8.053, 6.275], [6.395, 3.799, 7.251], [4.765, 2.68, 11.78], [2.153, 3.563, 5.541], [6.048, 3.668, 9.604], [1.284, 9.834, 9.267], [4.762, 3.534, 13.157], [8.825, 5.439, 5.835], [1.285, 8.228, 8.924], [3.838, 4.085, 7.598], [4.714, 0.844, 10.033], [9.573, 2.36, 16.396], [0.274, 1.742, 5.831], [7.454, 1.503, 10.74], [4.775, 4.111, 15.93], [6.728, 1.001, 6.328], [0.624, 3.317, 6.075], [5.417, 10.221, 13.976], [7.549, 7.034, 9.683], [9.645, 0.14, 10.521], [6.477, 1.127, 7.956], [5.774, 0.179, 9.041], [0.941, 5.769, 12.374], [7.03, 9.847, 9.603], [7.905, 3.894, 11.541], [6.797, 8.0, 7.345], [10.432, 3.464, 9.116], [1.538, 8.068, 5.757], [9.853, 0.628, 8.025], [2.889, 5.972, 6.086], [6.051, 10.086, 5.904], [7.086, 7.471, 14.016], [0.685, 2.096, 9.663], [4.785, 4.361, 5.181], [5.477, 0.15, 12.431], [2.949, 0.716, 12.099], [4.427, 1.103, 11.586], [0.202, 0.556, 9.39], [9.567, 6.902, 5.537], [0.27, 4.777, 10.017], [7.961, 7.491, 11.202], [7.773, 3.786, 13.159], [9.976, 4.324, 5.505], [4.895, 9.647, 8.226], [7.15, 6.618, 8.138], [6.222, 2.207, 5.344], [6.182, 8.817, 14.262], [1.176, 7.298, 10.233], [7.487, 4.775, 5.072], [0.604, 3.731, 7.629], [3.409, 4.463, 6.064], [5.507, 8.925, 6.907], [6.265, 3.812, 5.63], [7.494, 3.076, 10.2], [7.029, 6.978, 12.458], [0.049, 7.833, 7.927], [3.699, 4.755, 13.08], [2.859, 7.511, 6.526], [9.401, 6.785, 11.348], [9.984, 9.557, 5.926], [8.068, 9.085, 11.61], [9.77, 0.587, 6.418], [9.206, 3.742, 21.735], [2.213, 8.993, 21.742], [7.456, 10.406, 22.22], [3.956, 1.347, 23.749], [9.103, 4.08, 18.852], [0.877, 1.267, 16.93], [2.48, 6.001, 19.39], [5.708, 2.494, 23.323], [9.136, 5.572, 16.709], [0.581, 7.811, 19.413], [3.961, 9.038, 23.7], [6.841, 0.752, 18.459], [5.695, 7.628, 17.945], [2.209, 6.271, 21.932], [7.459, 6.597, 23.744], [3.513, 5.751, 17.654], [7.458, 5.156, 22.219], [2.208, 3.743, 21.738], [2.591, 1.934, 16.053], [5.711, 3.74, 21.736], [3.957, 10.406, 22.223], [0.583, 5.147, 20.155], [9.208, 8.99, 21.738], [9.898, 6.097, 18.815], [0.459, 6.597, 23.746], [5.706, 1.019, 21.934], [7.458, 1.348, 23.745], [6.907, 2.372, 16.773], [2.238, 6.732, 16.334], [1.046, 5.93, 17.768], [9.207, 2.494, 23.32], [3.959, 3.788, 23.694], [7.182, 9.716, 19.79], [2.21, 7.742, 23.324], [2.208, 1.02, 21.934], [0.457, 1.348, 23.747], [3.96, 6.595, 23.745], [4.168, 2.383, 14.181], [2.504, 8.422, 17.418], [6.56, 4.802, 17.767], [0.458, 10.407, 22.223], [3.958, 5.156, 22.218], [6.555, 7.633, 19.673], [8.884, 10.373, 14.243], [5.743, 4.042, 19.507], [5.307, 5.887, 16.506], [8.939, 1.208, 19.002], [6.034, 0.826, 14.988], [5.089, 0.498, 17.512], [5.709, 7.743, 23.32], [2.208, 2.493, 23.322], [0.457, 9.039, 23.698], [2.175, 9.141, 19.441], [3.717, 10.544, 20.144], [7.824, 10.332, 16.983], [9.208, 1.018, 21.932], [2.844, 1.724, 19.491], [5.706, 8.991, 21.735], [4.639, 2.226, 16.287], [3.973, 4.907, 20.157], [5.709, 6.268, 21.93], [1.011, 2.482, 18.847], [7.456, 9.039, 23.695], [2.301, 0.404, 18.141], [7.458, 3.79, 23.696], [8.402, 7.498, 18.941], [0.455, 3.79, 23.693], [0.458, 5.158, 22.22], [9.209, 7.743, 23.323], [9.209, 6.27, 21.932], [0.638, 10.481, 20.16], [9.824, 2.6, 19.917], [1.202, 5.228, 15.066], [3.446, 7.638, 19.805], [6.612, 6.389, 15.094], [4.412, 9.102, 16.661], [8.002, 1.18, 15.404], [8.796, 3.249, 9.18], [9.42, 9.477, 19.142], [0.569, 7.638, 15.353], [10.433, 9.963, 17.171], [6.208, 4.126, 13.488], [1.079, 10.673, 15.053], [10.075, 9.319, 15.286], [9.826, 6.065, 14.889], [1.823, 4.38, 13.382], [4.193, 2.772, 18.496], [3.892, 10.11, 14.605], [7.034, 5.591, 20.133], [4.002, 7.186, 15.546], [8.236, 3.823, 17.084], [2.487, 1.124, 14.004], [1.23, 2.571, 13.426], [8.077, 2.378, 13.825], [6.771, 2.421, 19.598]]}, "run_times": ["melt and quench of 2 cells with the learned potential PET-MAD, 64 runs (167 atoms): 2,192 to 5,399 s each on 4 vCPUs (AMD EPYC, Intel Xeon).", "r²SCAN relaxation, 127 runs (167 atoms): 117 to 1,279 s each on 16 vCPUs (AMD EPYC, Intel Xeon).", "HSE06 single point, 4 runs (167 atoms): 496 to 995 s each on 16 vCPUs (AMD EPYC, Intel Xeon)."]}